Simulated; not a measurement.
{"formula": "RbMgPO4·6H2O", "space_group": "Pmn2_1", "property": "electric field gradients and quadrupole couplings", "method": {"name": "r²SCAN+rVV10", "program": "dft", "known_error": "In our tests on 74 crystals, 83 quadrupole couplings of various elements lay typically 10% from the measured ones, and within 25% four times in five, though small ones can be far off."}, "notes": ["The gradients are for atoms at rest. Vzz is the tensor's principal value of largest size. A coupling is the size of eQVzz/h, for the isotope's tabulated quadrupole moment Q (Stone, IAEA, INDC(NDS)-0833, 2021). A site's number counts its element's sites in the structure's order.", "Our tests had no ²H. Where water or a CH₃, NH₃ or NH₄ group turns, a measured coupling is an average, and can be far smaller.", "The remaining notes are on the crystal's structure and ground state.", "The gap in r²SCAN+rVV10 is typically 20 to 30% too narrow, by our tests."], "caution": "Some of these results are doubtful; see the notes after them.", "structure": {"cell": {"a": 6.735, "b": 6.105, "c": 11.235}, "sites": [["Rb", "2a", 0, 0.1615, 0.0104], ["Mg", "2a", 0, 0.1063, 0.3579], ["H", "2a", 0, 0.6543, 0.3903], ["H", "2a", 0, 0.7641, 0.5201], ["H", "4b", 0.1188, 0.4864, 0.2376], ["H", "4b", 0.2032, 0.2897, 0.5456], ["H", "4b", 0.1762, 0.6922, 0.925], ["H", "4b", 0.1737, 0.9015, 0.7117], ["H", "4b", 0.2523, 0.8524, 0.2247], ["P", "2a", 0, 0.5194, 0.7218], ["O", "2a", 0, 0.421, 0.2774], ["O", "2a", 0, 0.5451, 0.8576], ["O", "2a", 0, 0.7483, 0.6616], ["O", "2a", 0, 0.7939, 0.4325], ["O", "4b", 0.1882, 0.3965, 0.6805], ["O", "4b", 0.2144, 0.0062, 0.2409], ["O", "4b", 0.2258, 0.2153, 0.4682]], "relaxed_in": "r²SCAN+rVV10", "starting_structure": "a measured one from the Crystallography Open Database"}, "values": {"sites": {"Rb": {"Vzz_1e21_V_per_m2": -4.61, "asymmetry": 0.39, "isotope": "87Rb", "quadrupole_coupling_size_MHz": 14.9, "highest_NQR_line_MHz": 7.63}, "Mg": {"Vzz_1e21_V_per_m2": 0.79, "asymmetry": 0.27, "Vzz_axis": "at 80° to its shortest bond (to O)", "isotope": "25Mg", "quadrupole_coupling_size_MHz": 3.8, "highest_NQR_line_MHz": 1.12}, "H1": {"Vzz_1e21_V_per_m2": 3.65, "asymmetry": 0.12, "isotope": "2H", "quadrupole_coupling_size_MHz": 0.252, "highest_NQR_line_MHz": 0.197}, "H2": {"Vzz_1e21_V_per_m2": 2.63, "asymmetry": 0.17, "isotope": "2H", "quadrupole_coupling_size_MHz": 0.181, "highest_NQR_line_MHz": 0.144}, "H3": {"Vzz_1e21_V_per_m2": 2.65, "asymmetry": 0.14, "isotope": "2H", "quadrupole_coupling_size_MHz": 0.183, "highest_NQR_line_MHz": 0.144}, "H4": {"Vzz_1e21_V_per_m2": 2.93, "asymmetry": 0.12, "isotope": "2H", "quadrupole_coupling_size_MHz": 0.202, "highest_NQR_line_MHz": 0.158}, "H5": {"Vzz_1e21_V_per_m2": 2.82, "asymmetry": 0.14, "isotope": "2H", "quadrupole_coupling_size_MHz": 0.195, "highest_NQR_line_MHz": 0.153}, "H6": {"Vzz_1e21_V_per_m2": 2.75, "asymmetry": 0.16, "isotope": "2H", "quadrupole_coupling_size_MHz": 0.19, "highest_NQR_line_MHz": 0.15}, "H7": {"Vzz_1e21_V_per_m2": 2.98, "asymmetry": 0.13, "isotope": "2H", "quadrupole_coupling_size_MHz": 0.206, "highest_NQR_line_MHz": 0.161}, "P": {"Vzz_1e21_V_per_m2": -0.77, "asymmetry": 0.85}, "O1": {"Vzz_1e21_V_per_m2": -10.9, "asymmetry": 0.84, "isotope": "17O", "quadrupole_coupling_size_MHz": 6.73, "highest_NQR_line_MHz": 1.83}, "O2": {"Vzz_1e21_V_per_m2": 8.2, "asymmetry": 0.14, "isotope": "17O", "quadrupole_coupling_size_MHz": 5.08, "highest_NQR_line_MHz": 1.52}, "O3": {"Vzz_1e21_V_per_m2": 7.95, "asymmetry": 0.09, "isotope": "17O", "quadrupole_coupling_size_MHz": 4.92, "highest_NQR_line_MHz": 1.47}, "O4": {"Vzz_1e21_V_per_m2": -13.2, "asymmetry": 0.79, "isotope": "17O", "quadrupole_coupling_size_MHz": 8.17, "highest_NQR_line_MHz": 2.23}, "O5": {"Vzz_1e21_V_per_m2": 8.01, "asymmetry": 0.2, "isotope": "17O", "quadrupole_coupling_size_MHz": 4.96, "highest_NQR_line_MHz": 1.48}, "O6": {"Vzz_1e21_V_per_m2": -12.2, "asymmetry": 0.75, "isotope": "17O", "quadrupole_coupling_size_MHz": 7.57, "highest_NQR_line_MHz": 2.08}, "O7": {"Vzz_1e21_V_per_m2": -12.0, "asymmetry": 0.78, "isotope": "17O", "quadrupole_coupling_size_MHz": 7.45, "highest_NQR_line_MHz": 2.04}}}, "ground_state": {"method": "r²SCAN+rVV10", "program": "dft", "energy_above_hull_meV_per_atom": 0, "magnetic_order": "none"}, "notes_on_the_results": {"notes": ["Where the asymmetry is near 1, Vzz's sign and axis say little."]}, "run_times": {"this_property": ["r²SCAN+rVV10 single point with electric field gradients (50 atoms, 90 k-points): 19 s on 16 vCPUs (AMD EPYC)."]}}